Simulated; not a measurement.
{"formula": "Cs4NpCl7", "space_group": "C2/m", "property": "band gap", "method": {"name": "HSE06, without phonons or spin–orbit coupling", "program": "dft", "known_error": "We have no test on such magnets, and in our tests on four magnetic dioxides of actinides HSE06 missed the measured gap by 0.3 eV on average."}, "notes": ["Whether the gap is direct is judged in the zone of the magnetic cell, which is twice as large as the crystal's primitive cell and folds its bands.", "Spin–orbit coupling, which is left out, splits a partly filled f shell, and may change this gap markedly.", "The remaining notes are on the crystal's structure and ground state.", "A partly filled 5f shell has several states in r²SCAN, and a calculation can end in one that is up to 0.1 eV per atom above the lowest, with another gap and another ranking of the magnetic orders.", "The ground state's moments on neptunium are the spins alone, without the orbital moments that spin–orbit coupling brings. The real moments on neptunium, and their order, may be quite different, or they may vanish.", "r²SCAN puts the filled 5f levels of neptunium too high and the empty ones too low, so the real gap may be much wider than r²SCAN's, as it was by 1.5 to 2 eV in our tests of three dioxides.", "r²SCAN+rVV10 can choose the wrong magnetic order, or give one to a crystal that really has none."], "caution": "The crystal's structure or ground state is in some doubt; see the notes after the results.", "structure": {"cell": {"a": 17.164, "b": 5.585, "c": 11.579, "beta": 124.52}, "sites": [["Cs", "4i", 0.2666, 0, 0.6575], ["Cs", "4i", 0.4223, 0, 0.2341], ["Np", "2a", 0, 0, 0], ["Cl", "2b", 0, 0.5, 0], ["Cl", "4i", 0.0767, 0, 0.2773], ["Cl", "4i", 0.1704, 0, 0.0354], ["Cl", "4i", 0.3622, 0, 0.4615]], "relaxed_in": "r²SCAN+rVV10", "starting_structure": "a calculated one from the Alexandria database"}, "values": {"band_gap_eV": 3.78, "gap_type": "indirect, but nearly direct", "least_direct_gap_eV": 3.79, "band_gap_with_spin_orbit_eV": null}, "ground_state": {"method": "r²SCAN+rVV10", "program": "dft", "energy_above_hull_meV_per_atom": 68, "band_gap_eV": 1.85, "band_gap_with_spin_orbit_eV": 1.74, "magnetic_order": "antiferromagnetic", "kind_of_order_is_decided_in_this_method": false}, "notes_on_the_results": {"notes": ["HSE06 with spin–orbit coupling isn't set up here for magnets. The change that the coupling makes in r²SCAN+rVV10 would leave a gap of 3.67 eV, but what it does to this partly filled shell there needn't hold in HSE06.", "The remaining notes are on the crystal's structure and ground state.", "In its magnetic order, a distortion strains the crystal by up to 0.6% and shifts atoms by up to 0.06 Å, which is averaged out in the structure that is given."]}, "run_times": {"this_property": ["HSE06 single point with band energies, 2 runs (24 atoms, 8 k-points, bands at 4 k-points, spin-polarised): 19 min to 1.9 h each on 32 vCPUs (Intel Xeon).", "PBEsol+U single point, 2 runs (24 atoms, 8 k-points, spin-polarised): 26 s to 7.2 min each on 4 vCPUs (Intel Xeon).", "PBEsol+U search for the lowest filling of the orbitals (24 atoms, 8 k-points, spin-polarised, light settings): 10 min on 4 vCPUs (Intel Xeon).", "Together these used 72 vCPU-hours."]}}